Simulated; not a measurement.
{"formula": "Fe5B2P", "space_group": "I4/mcm", "property": "Bader charges", "method": {"name": "r²SCAN, with Bader's analysis of the density", "program": "our DFT code", "known_error": "In our tests on over 100 crystals, our DFT code's and VASP's mean charges of an element differed by 0.01 e in the median, and by about 0.3 e at most, in perchlorates, where our DFT code's match a calculation with all the electrons."}, "notes": ["A Bader charge is not an oxidation state: in a salt it's usually smaller, and in an alloy it also counts how the atoms share the space.", "Our own script averages the atoms' charges, and gives any maximum of the density on a bond between two like atoms of a non-metal or metalloid to those atoms.", "Electrons between the atoms, as in an electride, count as an atom's unless the density has a maximum there.", "The remaining notes are on the crystal's structure and ground state.", "r²SCAN can give a metal moments that are too large, or that the real one lacks, and can choose the wrong order."], "values": {"mean_charges_e": {"Fe": 0.47, "B": -0.68, "P": -0.99}, "mean_basin_volumes_Å3": {"Fe": 9.5, "B": 8.0, "P": 13.9}}, "structure": {"cell": {"a": 5.491, "c": 10.279}, "sites": [["Fe", "4c", 0, 0, 0], ["Fe", "16l", 0.1705, 0.6705, 0.1389], ["B", "8h", 0.3837, 0.8837, 0], ["P", "4a", 0, 0, 0.25]], "relaxed_in": "r²SCAN", "starting_structure": "a measured one from the Crystallography Open Database"}, "ground_state": {"method": "r²SCAN", "program": "our DFT code", "energy_above_hull_meV_per_atom": 0, "magnetic_order": "ferromagnetic"}, "run_times": {"this_property": ["Our DFT code, r²SCAN single point with Bader charges (16 atoms, 600 k-points, spin-polarised): 31 s on 16 vCPUs (AMD EPYC)."]}}